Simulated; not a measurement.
{"formula": "Ba2Ca3", "space_group": "Cmce", "property": "electric field gradients and quadrupole couplings", "method": {"name": "r²SCAN", "program": "dft", "known_error": "In our tests on 74 crystals, none a known magnet or with a U, 83 quadrupole couplings lay typically 10% from the measured ones, but small ones can be far off, and in four salts with nearly degenerate d orbitals Fe's Mössbauer splittings were mostly 1.6 to 3 times too large."}, "caution": "Some of these results are doubtful; see the notes after them.", "structure": {"cell": {"a": 6.398, "b": 14.338, "c": 11.734}, "sites": [["Ba", "8f", 0, 0.2122, 0.372], ["Ca", "4a", 0, 0, 0], ["Ca", "8f", 0, 0.0621, 0.6642]], "relaxed_in": "r²SCAN", "starting_structure": "a calculated one from the Alexandria database"}, "values": {"sites": null}, "ground_state": {"method": "r²SCAN", "program": "dft", "energy_above_hull_meV_per_atom": 62, "magnetic_order": "antiferromagnetic"}, "notes_on_the_results": {"notes": ["The run for the nuclei lost most of the crystal's weak moments, so its values aren't those of the magnetic state.", "The gradients are for atoms at rest. Vzz is the tensor's principal value of largest size, in 10²¹ V/m², and η its asymmetry. C_Q is the size of eQVzz/h, for ¹³⁷Ba, which has spin 3/2 and Q = +236 mb (Stone, IAEA, INDC(NDS)-0833, 2021). A site's number counts its element's sites in the structure's order. None is given as a value, since a gradient at Ba didn't settle.", "The gradient at Ba didn't settle, since its Vzz of about −2.12 changes by 0.97 on a coarser mesh of k-points.", "Vzz at other sites: Ca1 +0.32, Ca2 +1.27. Vzz at Ca is unsure, since it changes much with the k-points.", "At another element's site that isn't called unsure, a coarser mesh of k-points may change the gradient by up to a quarter, or by 0.04 × 10²¹ V/m² where it is small.", "The remaining notes are on the crystal's structure and ground state.", "Only some starts reach its moments, and DFT often gives such a metal moments that the real one lacks, so this one's may not be real."]}, "run_times": {"this_property": ["r²SCAN single point with electric field gradients, 2 runs (10 atoms, spin-polarised): 12 min (800 k-points) and 19 min (400 k-points) on 16 vCPUs (AMD EPYC)."]}}